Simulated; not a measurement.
{"formula": "MgTi2O5", "space_group": "Cmc2_1", "property": "Raman spectrum", "method": {"name": "harmonic modes at Γ, from force constants, Born charges and Raman tensors by perturbation theory in r²SCAN, with Placzek's formula for a powder's areas at 532 nm and 300 K, off resonance", "program": "The DFT code, with our own scripts for the modes, their symmetries and their areas", "known_error": "In our tests on 40 insulators, half of 110 measured Raman lines were met within 1.4%, and nine in ten within 7%; the line of largest area was the one that is measured strongest in 8 of 10 crystals (whose spectra we took from memory), and no efficiency was set against a measured one."}, "notes": ["Strongest means of largest area. Widths aren't calculated, and a narrow line may stand taller.", "Only a few kinds of bond are examined in naming a mode's motion, so it may also stretch others.", "The remaining notes are on the crystal's structure and ground state.", "In a wide-gap oxide of Ti, V, Nb, Ta, Mo or W, the gap in r²SCAN is typically 0 to 15% below the measured edge of absorption, by our tests."], "caution": "Some of these results are doubtful; see the notes after them.", "structure": {"cell": {"a": 3.742, "b": 9.848, "c": 9.85}, "sites": [["Mg", "4a", 0, 0.1438, 0], ["Ti", "4a", 0, 0.1348, 0.3787], ["Ti", "4a", 0, 0.1852, 0.6824], ["O", "4a", 0, 0.043, 0.8141], ["O", "4a", 0, 0.0482, 0.5527], ["O", "4a", 0, 0.2539, 0.1974], ["O", "4a", 0, 0.2935, 0.5129], ["O", "4a", 0, 0.3186, 0.8549]], "relaxed_in": "r²SCAN", "starting_structure": "a calculated one from the Materials Project"}, "values": {"lines_allowed_by_symmetry": 45, "strongest_line_cm-1": 134, "strongest_line_percent_of_area": 15, "strongest_line_efficiency_1e-9_per_cm_per_sr": 380, "total_efficiency_1e-9_per_cm_per_sr": 2600, "lines": [{"frequency_cm-1": 121, "symmetry": "A1", "area_percent_of_strongest": 1, "kinetic_energy_and_motion": "Ti 84%, O 16%"}, {"frequency_cm-1": 134, "symmetry": "A2", "area_percent_of_strongest": 100, "kinetic_energy_and_motion": "Ti 57%, O 39%"}, {"frequency_cm-1": 137, "symmetry": "A2", "area_percent_of_strongest": 18, "kinetic_energy_and_motion": "Ti 75%, O 24%"}, {"frequency_cm-1": 138, "symmetry": "A1", "area_percent_of_strongest": 11, "kinetic_energy_and_motion": "O 73%, Ti 16%"}, {"frequency_cm-1": 142, "symmetry": "B1", "area_percent_of_strongest": 3, "kinetic_energy_and_motion": "O 95%"}, {"frequency_cm-1": 182, "symmetry": "B1", "area_percent_of_strongest": 62, "kinetic_energy_and_motion": "Ti 98%"}, {"frequency_cm-1": 198, "symmetry": "B2", "area_percent_of_strongest": 5, "kinetic_energy_and_motion": "Ti 51%, O 33%, Mg 16%"}, {"frequency_cm-1": 212, "symmetry": "A2", "area_percent_of_strongest": 15, "kinetic_energy_and_motion": "O 68%, Mg 20%"}, {"frequency_cm-1": 218, "symmetry": "A1", "area_percent_of_strongest": 27, "kinetic_energy_and_motion": "O 46%, Ti 36%, Mg 17%"}, {"frequency_cm-1": 240, "symmetry": "B2", "area_percent_of_strongest": 3, "kinetic_energy_and_motion": "Ti 36%, O 33%, Mg 30%"}, {"frequency_cm-1": 245, "symmetry": "A2", "area_percent_of_strongest": 78, "kinetic_energy_and_motion": "O 64%, Ti 32%"}, {"frequency_cm-1": 253, "symmetry": "B2", "area_percent_of_strongest": "<1", "kinetic_energy_and_motion": "O 56%, Ti 23%, Mg 21%"}, {"frequency_cm-1": 255, "symmetry": "B1", "area_percent_of_strongest": 1, "kinetic_energy_and_motion": "Ti 43%, Mg 33%, O 25%"}, {"frequency_cm-1": 257, "symmetry": "A1", "area_percent_of_strongest": 5, "kinetic_energy_and_motion": "Mg 50%, Ti 38%"}, {"frequency_cm-1": 260, "symmetry": "B2", "area_percent_of_strongest": "<1", "kinetic_energy_and_motion": "O 58%, Ti 32%"}, {"frequency_cm-1": 269, "symmetry": "A2", "area_percent_of_strongest": 32, "kinetic_energy_and_motion": "O 43%, Mg 41%, Ti 16%"}, {"frequency_cm-1": 284, "symmetry": "B1", "area_percent_of_strongest": 2, "kinetic_energy_and_motion": "O 86%"}, {"frequency_cm-1": 303, "symmetry": "A1", "area_percent_of_strongest": 2, "kinetic_energy_and_motion": "O 68%, Mg 19%; stretches Ti–O"}, {"frequency_cm-1": 313, "symmetry": "A1", "area_percent_of_strongest": 11, "kinetic_energy_and_motion": "O 73%, Mg 24%; stretches Mg–O"}, {"frequency_cm-1": 335, "symmetry": "B2", "area_percent_of_strongest": 1, "kinetic_energy_and_motion": "O 75%, Mg 23%; stretches Mg–O"}, {"frequency_cm-1": 356, "symmetry": "B2", "area_percent_of_strongest": 8, "kinetic_energy_and_motion": "Ti 49%, O 30%, Mg 22%"}, {"frequency_cm-1": 368, "symmetry": "A1", "area_percent_of_strongest": 9, "kinetic_energy_and_motion": "O 85%; stretches Ti–O"}, {"frequency_cm-1": 386, "symmetry": "A1", "area_percent_of_strongest": 45, "kinetic_energy_and_motion": "O 54%, Ti 39%; stretches Ti–O"}, {"frequency_cm-1": 403, "symmetry": "B2", "area_percent_of_strongest": "<1", "kinetic_energy_and_motion": "O 69%, Ti 17%"}, {"frequency_cm-1": 426, "symmetry": "B2", "area_percent_of_strongest": 7, "kinetic_energy_and_motion": "O 36%, Ti 36%, Mg 28%"}, {"frequency_cm-1": 430, "symmetry": "B1", "area_percent_of_strongest": "<1", "kinetic_energy_and_motion": "O 75%, Mg 19%; stretches Ti–O"}, {"frequency_cm-1": 432, "symmetry": "A2", "area_percent_of_strongest": "<1", "kinetic_energy_and_motion": "O 93%; stretches Ti–O"}, {"frequency_cm-1": 445, "symmetry": "B2", "area_percent_of_strongest": 4, "kinetic_energy_and_motion": "O 83%"}, {"frequency_cm-1": 447, "symmetry": "A1", "area_percent_of_strongest": 4, "kinetic_energy_and_motion": "O 58%, Mg 33%; stretches Mg–O"}, {"frequency_cm-1": 460, "symmetry": "B2", "area_percent_of_strongest": 10, "kinetic_energy_and_motion": "O 69%, Ti 26%"}, {"frequency_cm-1": 468, "symmetry": "A1", "area_percent_of_strongest": 3, "kinetic_energy_and_motion": "O 86%"}, {"frequency_cm-1": 490, "symmetry": "B2", "area_percent_of_strongest": 5, "kinetic_energy_and_motion": "O 88%; stretches Ti–O"}, {"frequency_cm-1": 493, "symmetry": "A1", "area_percent_of_strongest": 12, "kinetic_energy_and_motion": "O 51%, Ti 31%, Mg 19%"}, {"frequency_cm-1": 523, "symmetry": "A1", "area_percent_of_strongest": 2, "kinetic_energy_and_motion": "O 84%"}, {"frequency_cm-1": 525, "symmetry": "A1", "area_percent_of_strongest": 9, "kinetic_energy_and_motion": "O 68%, Ti 32%; stretches Ti–O"}, {"frequency_cm-1": 525, "symmetry": "B2", "area_percent_of_strongest": 4, "kinetic_energy_and_motion": "O 74%, Ti 25%; stretches Ti–O"}, {"frequency_cm-1": 569, "symmetry": "A2", "area_percent_of_strongest": 66, "kinetic_energy_and_motion": "O 81%, Mg 18%; stretches Ti–O and Mg–O"}, {"frequency_cm-1": 601, "symmetry": "B1", "area_percent_of_strongest": 31, "kinetic_energy_and_motion": "O 99%; stretches Ti–O"}, {"frequency_cm-1": 643, "symmetry": "B1", "area_percent_of_strongest": "<1", "kinetic_energy_and_motion": "O 79%, Mg 21%; stretches Mg–O"}, {"frequency_cm-1": 661, "symmetry": "A2", "area_percent_of_strongest": 27, "kinetic_energy_and_motion": "O 88%; stretches Mg–O"}, {"frequency_cm-1": 682, "symmetry": "B2", "area_percent_of_strongest": 6, "kinetic_energy_and_motion": "O 87%; stretches Ti–O"}, {"frequency_cm-1": 691, "symmetry": "A1", "area_percent_of_strongest": 34, "kinetic_energy_and_motion": "O 92%; stretches Ti–O"}, {"frequency_cm-1": 754, "symmetry": "B2", "area_percent_of_strongest": "<1", "kinetic_energy_and_motion": "O 86%; stretches Ti–O"}, {"frequency_cm-1": 786, "symmetry": "A1", "area_percent_of_strongest": 7, "kinetic_energy_and_motion": "O 96%; stretches Ti–O"}, {"frequency_cm-1": 806, "symmetry": "B2", "area_percent_of_strongest": "<1", "kinetic_energy_and_motion": "O 83%; stretches Ti–O"}], "optical_modes_by_where_symmetry_allows_them": {"Raman": "8A2", "Raman and infrared": "15A1 + 7B1 + 15B2"}, "mean_electronic_permittivity": 4.89}, "ground_state": {"method": "r²SCAN", "program": "dft", "energy_above_hull_meV_per_atom": 23, "magnetic_order": "none"}, "notes_on_the_results": {"notes": ["The line at 245 cm⁻¹ is 78% as strong as the strongest, so the calculation's error could make them change places.", "In the vibration at 134 cm⁻¹, with the largest move of an atom taken as 0.1 Å, the first-order changes of length include −0.04 to +0.04 Å for Ti–O (1.86 to 2.15 Å long, and changing most at 1.94).", "For the three strongest lines, the sites with at least 15% of the kinetic energy are: Ti1 (52%) and O2 (31%) in the A2 line at 134 cm⁻¹; O1 (42%), Ti1 (29%) and O2 (21%) in the A2 line at 245 cm⁻¹; O5 (35%), O3 (27%), O4 (19%) and Mg (18%) in the A2 line at 569 cm⁻¹. An element's sites are numbered in the structure's order.", "Polar modes are given at their transverse frequencies, with only the Raman area that is scattered within about 15 cm⁻¹ of those. Their longitudinal and oblique waves scatter at other frequencies, up to 888 cm⁻¹, and are left out of the lines, the total and the shares.", "A separate calculation of its harmonic spectrum, by frozen waves, found no imaginary mode at its own wavevectors.", "The remaining notes are on the crystal's structure and ground state.", "The crystal lies 23 meV per atom above another structure of this formula, one from the Materials Project in space group Cmcm."]}, "run_times": {"this_property": ["r²SCAN DFPT Γ-point phonons, permittivity and Born charges with their ground state (16 atoms, 48 k-points, further k-points of its own for the field's response): 31 s on 16 vCPUs (AMD EPYC).", "r²SCAN DFPT Raman tensors and χ⁽²⁾ with their ground state (16 atoms, 50 k-points, further k-points of its own for the field's response): 43 s on 16 vCPUs (AMD EPYC).", "Together these used 20 vCPU-minutes."]}}